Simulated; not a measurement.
{"subject": "Diffusion of one Sb adatom at a close-packed step of Pt(100)", "series": ["Adatoms at a close-packed step of Pt(100), in which the adatom changes", "Sb adatoms at a close-packed step of metals' fcc (100) faces, in which the substrate's metal changes"], "substrate": "The cell has Pt₈₀ and one adatom, in 11.10 × 12.72 Å at 84°, and is 23.7 Å high. It was cut from the fcc crystal (a = 3.926 Å in r²SCAN+rVV10), with close-packed rows along x, and its lowest 40 atoms are held. The slab is the vicinal (9 1 1) face, whose straight steps have no kinks and lie only four or five rows apart. The clean slab was relaxed in each semilocal method, also from one random shake, which found nothing lower by over 0.02 eV. No other reconstruction was tried, whatever the real face does.", "method": {"r²SCAN+rVV10": "Plane-wave PAW in the DFT code, with a cutoff of 570 eV (the middle of a smooth one), 3 × 3 k-points centred on Γ, Gaussian smearing of 0.15 eV extrapolated to zero, and a dipole correction. Sites and saddles were run without spin, unless a test of each found a lower magnetic state. Each site and saddle is converged to 0.03 eV/Å on DFT's own forces, and each saddle's DFT curvature along its path is negative or nearly zero, unless a doubt says otherwise. Forces had an SCF tolerance of 1e-6 eV an atom, which is looser than the default. Each energy had the default, and the program's search for lower electronic states.", "PBEsol": "Converged in the same way at its own lattice constant (-0.2%), with a cutoff of 420 eV. Its points began at r²SCAN+rVV10's, and it had no search of its own for other sites or paths.", "RPBE": "Converged in the same way at its own lattice constant (+1.7%), with a cutoff of 420 eV. Its points began at r²SCAN+rVV10's, and it had no search of its own for other sites or paths.", "search": "The learned potential PET-MAD-S v1.6.0, corrected to this case's 29 r²SCAN+rVV10 points, proposed the structures. From 25 unlike places it found 5 sites and traced 7 paths between sites, and 3 exchanges with one surface atom, of which DFT followed the lowest if it came within about 0.6 eV of the hops. Every energy here is DFT's, but which sites a saddle joins, and the stability of each point in other directions, rest on that corrected potential.", "left_out": "The energies have no zero-point or thermal part, and no spin–orbit coupling. The cell is neutral, and the surface has no defects but those named."}, "known_errors": ["Against 5 measured barriers along steps, r²SCAN+rVV10's median error is 35% (0.27 eV), and against 10 measured Ehrlich–Schwoebel barriers it is 0.15 eV (120% of their mean size), with 0.68 eV the worst. PBEsol's are 39% and 136%, and RPBE's 30% and 98%. Always guessing the median measured value would err by 18% and 0.05 eV (44%), so both miss our marks. It was noticed afterwards that one measured descent probably counts from a trap at the step's brink. Counted so, r²SCAN+rVV10's median error falls to 0.10 eV (85%), which still misses. Real steps have kinks, at which descent can be easier. On flat faces, mostly of metals, r²SCAN+rVV10's barriers have a median error of 26% against 87 measurements, which misses our mark of 20%.", "Against 26 measured adsorption energies of metal atoms, nearly all on metals, r²SCAN+rVV10's median error is 26% (0.53 eV; always guessing the measured median gives 15%), and it binds too strongly in 21. That misses our mark of 10%.", "A harder search from other starts, begun on another potential, was made for 7 random cases of this sort (1 slower one had not ended, and may do worse). It changed none of 27 barriers by over 0.03 eV, and 1 more had a value in only one of the searches. Rearranged structures are only met by chance, and it met one over 0.1 eV below the usual search's lowest in none of those cases.", "In 4 random cases at steps, one more layer with a finer k-mesh and more vacuum changed barriers by a mean of 0.02 eV (4% of their mean size) and at most 0.05 eV, and adsorption energies by a mean of 0.01 eV (1% or less of their mean size) and at most 0.01 eV. It changed one case's Ehrlich–Schwoebel barriers by more, from +0.09 to -0.06 eV by a hop, and from -0.07 to -0.16 by exchange. Wider terraces weren't tried. "], "meanings": "An adsorption energy is from the clean slab and the free atom, and is negative where the atom binds. The terrace's hop runs along the step, between the first and second rows behind the edge's own. A barrier for descending counts from the lowest site at the brink, or from the terrace's if the brink has none. An Ehrlich–Schwoebel barrier is the descent's saddle less that of the terrace's hop. In an exchange the adatom takes the place of an atom of the edge, and pushes it out to the step's foot. Exchange on the terrace and along the foot isn't covered, though on some (100) faces it is the terrace's easier move.", "doubts": ["Some of these results are doubtful; see the notes after them."], "energies_eV": {"barrier for hopping on the terrace": {"r²SCAN+rVV10": 1.21, "PBEsol": 1.204, "RPBE": 1.082}, "barrier for hopping along the step's foot": {"r²SCAN+rVV10": 0.659, "PBEsol": 0.64, "RPBE": 0.594}, "barrier for descending by a hop": {"r²SCAN+rVV10": 1.268, "PBEsol": 1.288, "RPBE": 1.101}, "barrier for descending by exchange": {"r²SCAN+rVV10": 1.377, "PBEsol": 1.446, "RPBE": 1.244}, "adsorption energy at the step's foot": {"r²SCAN+rVV10": -5.716, "PBEsol": -5.895, "RPBE": -4.709}}, "agreement_between_methods": ["The barrier for hopping along the step's foot spans 0.065 eV among these 3 methods, or 10% of their mean size.", "The adsorption energy at the step's foot spans 1.186 eV among these 3 methods, or 22% of their mean size.", "Of descent by a hop and descent by exchange, descent by a hop is lower in r²SCAN+rVV10, PBEsol and RPBE.", "They agree on the sign of each energy that more than one of them gives."], "rates_per_second": {"about": "At 25, 100, 250 and 400 °C, for crossing one copy of that saddle from the site that its barrier counts from, by transition-state theory with no tunnelling or recrossing. Every method takes r²SCAN+rVV10's prefactors, which treat the adatom alone, on a held slab, as a quantum harmonic oscillator. The prefactors haven't been checked against measurements, and an error of 0.1 eV in a barrier changes a rate 49-fold at 25 °C and 5.6-fold at 400 °C.", "hopping on the terrace": {"prefactor": "2.6e12, 2.6e12, 2.6e12, 2.6e12 (from vibrations of 3.5, 3.5 and 5.0 THz at the site, and 4.0 and 5.8 THz across the saddle)", "r²SCAN+rVV10": "9.1e-9, 1.2e-4, 5.7e0, 2.2e3", "PBEsol": "1.1e-8, 1.4e-4, 6.5e0, 2.5e3", "RPBE": "1.3e-6, 6.3e-3, 9.7e1, 2.0e4", "fastest_over_slowest": "1.5e2, 54, 17, 9.1"}, "hopping along the step's foot": {"prefactor": "3.0e12, 3.0e12, 3.0e12, 3.0e12 (from vibrations of 3.2, 3.3 and 4.6 THz at the site, and 3.2 and 5.0 THz across the saddle)", "r²SCAN+rVV10": "2.2e1, 3.8e3, 1.4e6, 3.5e7", "PBEsol": "4.6e1, 6.9e3, 2.1e6, 4.9e7", "RPBE": "2.8e2, 2.9e4, 5.7e6, 1.1e8", "fastest_over_slowest": "13, 7.5, 4.2, 3.1"}, "descending by a hop": {"prefactor": "2.5e12, 2.5e12, 2.5e12, 2.5e12 (from vibrations of 3.3, 3.4 and 5.0 THz at the site, and 3.9 and 5.8 THz across the saddle)", "r²SCAN+rVV10": "9.2e-10, 1.9e-5, 1.5e0, 8.0e2", "PBEsol": "4.2e-10, 1.0e-5, 9.8e-1, 5.7e2", "RPBE": "6.1e-7, 3.4e-3, 6.2e1, 1.4e4", "fastest_over_slowest": "1.4e3, 3.4e2, 63, 25"}, "descending by exchange": {"prefactor": "2.6e12, 2.6e12, 2.6e12, 2.6e12 (assumed to be that for hopping on the terrace, so these rates may be tenfold off or more)", "r²SCAN+rVV10": "1.4e-11, 6.5e-7, 1.4e-1, 1.3e2", "PBEsol": "9.3e-13, 7.6e-8, 3.0e-2, 3.8e1", "RPBE": "2.4e-9, 4.1e-5, 2.7e0, 1.3e3", "fastest_over_slowest": "2.6e3, 5.3e2, 88, 33"}}, "sites_and_saddles_in_r²SCAN+rVV10": {"terrace site": {"nearest_neighbours_A": "2 Pt at 2.62, 2 Pt at 2.63", "distance_beyond_the_edge's_row_A": -4.07, "height_over_the_edge's_row_A": 1.87, "most_displaced_atom_of_the_slab": "Pt, by 0.13 Å", "adatom's_Bader_charge_e": 0.78, "adatom's_Hirshfeld_moment_muB": 0.0, "change_in_the_work_function_eV": -0.26, "atoms_around_the_adatom_A": "Sb 0.00 0.00 0.00; Pt 1.44 -1.19 -1.84; Pt -1.44 -1.19 -1.84; Pt 1.43 1.64 -1.48; Pt -1.43 1.64 -1.47; Pt 0.00 0.50 -3.61"}, "saddle on the terrace": {"energy_over_the_terrace_site_eV": 1.21, "nearest_neighbours_A": "2 Pt at 2.48", "distance_beyond_the_edge's_row_A": -4.07, "height_over_the_edge's_row_A": 2.14, "most_displaced_atom_of_the_slab": "Pt, by 0.18 Å", "adatom's_Bader_charge_e": 0.76, "adatom's_Hirshfeld_moment_muB": 0.0, "change_in_the_work_function_eV": -0.38, "adatom's_rough_share_of_the_motion_along_the_path": 0.92, "atoms_around_the_adatom_A": "Sb 0.00 0.00 0.00; Pt 0.00 -1.26 -2.14; Pt 0.00 1.78 -1.73; Pt -2.78 -1.10 -2.17; Pt 2.78 -1.10 -2.17; Pt 2.78 1.64 -1.80; Pt -2.78 1.65 -1.81; Pt -1.37 0.54 -3.86; Pt 1.37 0.54 -3.86"}, "site at the brink": {"energy_over_the_terrace_site_eV": 0.129, "nearest_neighbours_A": "2 Pt at 2.62, 2 Pt at 2.65", "distance_beyond_the_edge's_row_A": -1.33, "height_over_the_edge's_row_A": 1.83, "most_displaced_atom_of_the_slab": "Pt, by 0.15 Å", "adatom's_Bader_charge_e": 0.73, "adatom's_Hirshfeld_moment_muB": 0.0, "change_in_the_work_function_eV": -0.26, "atoms_around_the_adatom_A": "Sb 0.00 0.00 0.00; Pt -1.43 -1.19 -1.85; Pt 1.43 -1.19 -1.85; Pt 1.42 1.61 -1.55; Pt -1.42 1.61 -1.55; Pt 0.00 0.57 -3.64"}, "saddle of the descent by a hop": {"energy_over_the_terrace_site_eV": 1.397, "nearest_neighbours_A": "2 Pt at 2.48", "distance_beyond_the_edge's_row_A": 0.62, "height_over_the_edge's_row_A": 2.01, "most_displaced_atom_of_the_slab": "Pt, by 0.17 Å", "adatom's_Bader_charge_e": 0.7, "adatom's_Hirshfeld_moment_muB": 0.0, "change_in_the_work_function_eV": -0.42, "adatom's_rough_share_of_the_motion_along_the_path": 0.99, "atoms_around_the_adatom_A": "Sb 0.00 0.00 0.00; Pt -1.50 -0.29 -1.95; Pt 1.50 -0.29 -1.95; Pt 0.00 1.55 -3.44; Pt 1.39 -3.00 -2.43; Pt -1.40 -3.00 -2.43"}, "saddle of the descent by exchange": {"energy_over_the_terrace_site_eV": 1.506, "nearest_neighbours_A": "1 Pt at 2.55, 1 Pt at 2.58, 1 Pt at 2.59, 1 Pt at 2.90", "distance_beyond_the_edge's_row_A": -0.4, "height_over_the_edge's_row_A": 0.92, "most_displaced_atom_of_the_slab": "Pt, by 1.96 Å, with its neighbours 1 Pt at 2.50, 1 Sb at 2.55, 1 Pt at 2.60 Å", "adatom's_Bader_charge_e": 0.83, "adatom's_Hirshfeld_moment_muB": 0.0, "change_in_the_work_function_eV": -0.28, "adatom's_rough_share_of_the_motion_along_the_path": 0.33, "atoms_around_the_adatom_A": "Sb 0.00 0.00 0.00; Pt -0.76 2.41 -0.32; Pt -0.58 -2.24 -1.14; Pt 2.42 0.51 -0.76; Pt 0.80 -0.42 -2.75; Pt 2.24 -2.19 -1.18; Pt 0.98 2.34 -2.25; Pt -1.90 -0.46 -2.81; Pt -3.35 0.57 -0.83; Pt -2.08 2.30 -2.44; Pt -3.33 -2.17 -1.18"}, "site at the step's foot": {"nearest_neighbours_A": "2 Pt at 2.65, 2 Pt at 2.68, 1 Pt at 2.88", "distance_beyond_the_edge's_row_A": 2.93, "height_over_the_edge's_row_A": 0.11, "most_displaced_atom_of_the_slab": "Pt, by 0.15 Å", "adatom's_Bader_charge_e": 0.81, "adatom's_Hirshfeld_moment_muB": 0.0, "change_in_the_work_function_eV": -0.2, "atoms_around_the_adatom_A": "Sb 0.00 0.00 0.00; Pt -1.43 1.66 -1.48; Pt 1.43 1.67 -1.48; Pt 1.46 -1.06 -1.97; Pt -1.46 -1.07 -1.98; Pt 0.00 -2.84 -0.51; Pt 0.00 0.48 -3.74; Pt -2.82 -2.91 -0.53; Pt 2.82 -2.91 -0.53"}, "saddle along the step's foot": {"energy_over_the_terrace_site_eV": 0.747, "nearest_neighbours_A": "1 Pt at 2.55, 1 Pt at 2.67, 1 Pt at 2.68", "distance_beyond_the_edge's_row_A": 2.52, "height_over_the_edge's_row_A": 0.42, "most_displaced_atom_of_the_slab": "Pt, by 0.29 Å", "adatom's_Bader_charge_e": 0.76, "adatom's_Hirshfeld_moment_muB": 0.0, "change_in_the_work_function_eV": -0.21, "adatom's_rough_share_of_the_motion_along_the_path": 0.87, "atoms_around_the_adatom_A": "Sb 0.00 0.00 0.00; Pt -0.52 -0.64 -2.41; Pt 0.95 -2.38 -0.74; Pt -0.48 2.05 -1.67; Pt -1.86 -2.32 -0.74; Pt 2.34 -0.53 -2.13; Pt 2.29 2.11 -1.83; Pt -3.31 -0.55 -2.17"}}, "clean_surface": {"work_function_eV": {"r²SCAN+rVV10": 5.72, "PBEsol": 5.71, "RPBE": 5.43}}, "free_atom": {"moment_muB": {"r²SCAN+rVV10": 3.0, "PBEsol": 3.0, "RPBE": 3.0}}, "notes_on_the_results": {"doubts": ["For the terrace site, saddle on the terrace, site at the brink, saddle of the descent by a hop, saddle of the descent by exchange, site at the step's foot, saddle along the step's foot and clean slab, the program warned in r²SCAN+rVV10 that it couldn't rule out a lower magnetic state."]}, "run_times": ["r²SCAN+rVV10 relaxation of a bulk metal in the DFT code (1 atoms): 10 s on 8 vCPUs (AMD EPYC).", "r²SCAN+rVV10 relaxation of a clean slab (80 atoms): 2,589 s on 16 vCPUs (AMD EPYC).", "search for sites and paths on the learned potential PET-MAD-S v1.6.0 (81 atoms): 443 s on 8 vCPUs (AMD EPYC).", "r²SCAN+rVV10 single points that steer the search in the DFT code, 4 runs (81 atoms): 11 to 25 s each on one H100.", "search for sites and paths on the learned potential PET-MAD-S v1.6.0, corrected to the DFT points so far, 4 runs (81 atoms): 400 to 523 s each on 8 vCPUs (AMD EPYC, Intel Xeon).", "r²SCAN+rVV10 points that settle a minimum, and its search for lower states, in the DFT code, 3 runs (81 atoms): 93 to 100 s each on one H100.", "r²SCAN+rVV10 points that settle a saddle, and its search for lower states, in the DFT code, 5 runs (81 atoms): 102 to 114 s each on one H100.", "r²SCAN+rVV10 single point of a clean slab, with the search for lower states, in the DFT code (80 atoms): 2,770 s on 16 vCPUs (Intel Xeon 6975P-C).", "r²SCAN+rVV10 states of a free atom in the DFT code (1 atoms): 58 s on 8 vCPUs (AMD EPYC).", "r²SCAN+rVV10 single points for the adatom's vibrations in the DFT code, 6 runs (81 atoms): 28 to 40 s each on one H100.", "PBEsol relaxation of a bulk metal in the DFT code (1 atoms): 7 s on 8 vCPUs (AMD EPYC).", "PBEsol relaxation of a clean slab, 2 runs (80 atoms): 91 to 442 s each on 16 vCPUs (AMD EPYC, Intel Xeon).", "PBEsol single point of a clean slab, with the search for lower states, in the DFT code (80 atoms): 520 s on 16 vCPUs (Intel Xeon).", "PBEsol states of a free atom in the DFT code (1 atoms): 12 s on 8 vCPUs (AMD EPYC).", "PBEsol points that settle a minimum, and its search for lower states, in the DFT code, 3 runs (81 atoms): 29 to 47 s each on one H100.", "PBEsol points that settle a saddle, and its search for lower states, in the DFT code, 5 runs (81 atoms): 30 to 57 s each on one H100.", "RPBE relaxation of a bulk metal in the DFT code (1 atoms): 8 s on 8 vCPUs (AMD EPYC).", "RPBE relaxation of a clean slab, 2 runs (80 atoms): 91 to 524 s each on 16 vCPUs (Intel Xeon, Intel Xeon 6975P-C).", "RPBE single point of a clean slab, with the search for lower states, in the DFT code (80 atoms): 491 s on 16 vCPUs (Intel Xeon).", "RPBE states of a free atom in the DFT code (1 atoms): 14 s on 8 vCPUs (AMD EPYC).", "RPBE points that settle a minimum, and its search for lower states, in the DFT code, 3 runs (81 atoms): 27 to 34 s each on one H100.", "RPBE points that settle a saddle, and its search for lower states, in the DFT code, 5 runs (81 atoms): 33 to 65 s each on one H100."]}